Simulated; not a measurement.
{"material": "amorphous B₀.₉La₀.₁O₁.₅ on GaN", "family": "amorphous insulators on GaN and silicon carbide", "design": {"channel": "GaN", "host": "B", "guest": "La", "share": 0.1, "nitrogen": 0}, "what": "one periodic stack of amorphous B₀.₉La₀.₁O₁.₅ and GaN(0001), with two interfaces", "formula": "Ga120La5B47H18N120O87", "method": "Quenched from the melt with the learned potential PET-MAD, and partly relaxed in r²SCAN with the channel's inner planes held. The barriers use this stack's line-up, HSE06 edges for the channel, and dielectric-dependent PBE0 edges for the vibrating glass. The channel is two mirrored halves, whose backs are capped with hydrogen and face each other across a gap.", "check_against_measurements": {"summary": "Barriers for holes were compared with 18 photoemission values from three groups, mostly of simple oxides on GaN. A change of insulator within one group's values was 0.63 eV off, against 1.03 eV for predicting no change, but among the metal oxides alone it was hardly better than predicting no change. Barriers for electrons failed the same check (1.6 eV off, no better than no change), and oxynitrides, the interface's own dipole and the other properties are unchecked.", "properties": {"barrier for holes": {"bar": "missed, with an error in a change of 0.63 eV, where 0.5 was allowed and predicting no change gives 1.03", "least_change_taken_as_resolved": "0.65 eV"}}, "failed": {"barrier for electrons": "an error in a change of 1.63 eV, against a bar of 0.50 and 1.60 for predicting no change"}}, "known_limit": "Against 12 measured cases on GaN and SiC, ten of this method's conduction edges were within about 0.8 eV, as often high as low. MgO's was about 3 eV too low, and that of an oxide of Al and Ti 1.5 eV too high. So a change in the barrier for electrons between insulators was no better than predicting none.", "caveats": ["By our own rule, a cell is partly crystallised if its cations' strongest Bragg peak is over half a perfect crystal's. Glassy ones have 0.15 to 0.4 of it, and some lie between.", "The hybrid's gaps of these glasses can miss those of real films by about 2 eV either way. Silica's is 9.9 eV against a measured 8.9 (Afanas'ev and Stesmans, 2000), and MgO's barriers on GaN are 2.3 eV for holes and 0.1 for electrons, against a measured 1.2 and 2.8 (Supardan and colleagues, 2019)."], "quench_ps": 13.8, "partly_crystallised": false, "strongest_bragg_peak_of_the_cations": 0.128, "barriers_ev": {"electrons": 3.366, "holes": 2.192}, "r2scan_gap_at_one_k_point_ev": 2.104, "largest_force_left_ev_angstrom": 0.29, "structure_from_learned_potential": {"lattice_angstrom": [[9.567, 5.524, 0.0], [-9.567, 5.524, 0.0], [0.0, 0.0, 47.546]], "sites_fractional": [["Ga", 0.9993, 0.4976, 0.59], ["Ga", 0.1663, 0.8363, 0.5891], ["Ga", 0.9918, 0.9956, 0.59], ["Ga", 0.1708, 0.3276, 0.5923], ["Ga", 0.3128, 0.6492, 0.5913], ["Ga", 0.3318, 0.1649, 0.5885], ["Ga", 0.5031, 0.5021, 0.5909], ["Ga", 0.6622, 0.8328, 0.5867], ["Ga", 0.5016, 0.9998, 0.5886], ["Ga", 0.6758, 0.3382, 0.5922], ["Ga", 0.8285, 0.6636, 0.5902], ["Ga", 0.8382, 0.1736, 0.5894], ["N", 0.1611, 0.6683, 0.5762], ["N", 0.3366, 0.0014, 0.5761], ["N", 0.1612, 0.1596, 0.5763], ["N", 0.3332, 0.496, 0.5777], ["N", 0.4882, 0.8222, 0.578], ["N", 0.4995, 0.3334, 0.5773], ["N", 0.6656, 0.6699, 0.5758], ["N", 0.8273, 0.9994, 0.5753], ["N", 0.6689, 0.1679, 0.5768], ["N", 0.8319, 0.5025, 0.575], ["N", 0.9963, 0.8319, 0.5773], ["N", 0.0089, 0.3338, 0.5768], ["Ga", 0.1655, 0.6665, 0.5354], ["Ga", 0.3337, 0.0005, 0.5351], ["Ga", 0.1656, 0.1662, 0.5356], ["Ga", 0.3334, 0.4991, 0.5363], ["Ga", 0.4976, 0.831, 0.5356], ["Ga", 0.5008, 0.3338, 0.5362], ["Ga", 0.6668, 0.6664, 0.5351], ["Ga", 0.8332, 0.0005, 0.5348], ["Ga", 0.6678, 0.1682, 0.5358], ["Ga", 0.8327, 0.5, 0.5353], ["Ga", 0.9989, 0.8327, 0.5359], ["Ga", 0.002, 0.3336, 0.5359], ["N", 0.0, 0.5, 0.522], ["N", 0.1667, 0.8333, 0.522], ["N", 0.0, 0.0, 0.522], ["N", 0.1667, 0.3333, 0.522], ["N", 0.3333, 0.6667, 0.522], ["N", 0.3333, 0.1667, 0.522], ["N", 0.5, 0.5, 0.522], ["N", 0.6667, 0.8333, 0.522], ["N", 0.5, 0.0, 0.522], ["N", 0.6667, 0.3333, 0.522], ["N", 0.8333, 0.6667, 0.522], ["N", 0.8333, 0.1667, 0.522], ["Ga", 0.0, 0.5, 0.4809], ["Ga", 0.1667, 0.8333, 0.4809], ["Ga", 0.0, 0.0, 0.4809], ["Ga", 0.1667, 0.3333, 0.4809], ["Ga", 0.3333, 0.6667, 0.4809], ["Ga", 0.3333, 0.1667, 0.4809], ["Ga", 0.5, 0.5, 0.4809], ["Ga", 0.6667, 0.8333, 0.4809], ["Ga", 0.5, 0.0, 0.4809], ["Ga", 0.6667, 0.3333, 0.4809], ["Ga", 0.8333, 0.6667, 0.4809], ["Ga", 0.8333, 0.1667, 0.4809], ["N", 0.1667, 0.6667, 0.4674], ["N", 0.3333, 1.0, 0.4674], ["N", 0.1667, 0.1667, 0.4674], ["N", 0.3333, 0.5, 0.4674], ["N", 0.5, 0.8333, 0.4674], ["N", 0.5, 0.3333, 0.4674], ["N", 0.6667, 0.6667, 0.4674], ["N", 0.8333, 1.0, 0.4674], ["N", 0.6667, 0.1667, 0.4674], ["N", 0.8333, 0.5, 0.4674], ["N", 0.0, 0.8333, 0.4674], ["N", 1.0, 0.3333, 0.4674], ["Ga", 0.1667, 0.6667, 0.4262], ["Ga", 0.3333, 1.0, 0.4262], ["Ga", 0.1667, 0.1667, 0.4262], ["Ga", 0.3333, 0.5, 0.4262], ["Ga", 0.5, 0.8333, 0.4262], ["Ga", 0.5, 0.3333, 0.4262], ["Ga", 0.6667, 0.6667, 0.4262], ["Ga", 0.8333, 1.0, 0.4262], ["Ga", 0.6667, 0.1667, 0.4262], ["Ga", 0.8333, 0.5, 0.4262], ["Ga", 0.0, 0.8333, 0.4262], ["Ga", 1.0, 0.3333, 0.4262], ["N", 0.0, 0.5, 0.4128], ["N", 0.1667, 0.8333, 0.4128], ["N", 0.0, 0.0, 0.4128], ["N", 0.1667, 0.3333, 0.4128], ["N", 0.3333, 0.6667, 0.4128], ["N", 0.3333, 0.1667, 0.4128], ["N", 0.5, 0.5, 0.4128], ["N", 0.6667, 0.8333, 0.4128], ["N", 0.5, 0.0, 0.4128], ["N", 0.6667, 0.3333, 0.4128], ["N", 0.8333, 0.6667, 0.4128], ["N", 0.8333, 0.1667, 0.4128], ["Ga", 0.0, 0.5, 0.3716], ["Ga", 0.1667, 0.8333, 0.3716], ["Ga", 0.0, 0.0, 0.3716], ["Ga", 0.1667, 0.3333, 0.3716], ["Ga", 0.3333, 0.6667, 0.3716], ["Ga", 0.3333, 0.1667, 0.3716], ["Ga", 0.5, 0.5, 0.3716], ["Ga", 0.6667, 0.8333, 0.3716], ["Ga", 0.5, 0.0, 0.3716], ["Ga", 0.6667, 0.3333, 0.3716], ["Ga", 0.8333, 0.6667, 0.3716], ["Ga", 0.8333, 0.1667, 0.3716], ["N", 0.1667, 0.6667, 0.3582], ["N", 0.3333, 1.0, 0.3582], ["N", 0.1667, 0.1667, 0.3582], ["N", 0.3333, 0.5, 0.3582], ["N", 0.5, 0.8333, 0.3582], ["N", 0.5, 0.3333, 0.3582], ["N", 0.6667, 0.6667, 0.3582], ["N", 0.8333, 1.0, 0.3582], ["N", 0.6667, 0.1667, 0.3582], ["N", 0.8333, 0.5, 0.3582], ["N", 0.0, 0.8333, 0.3582], ["N", 1.0, 0.3333, 0.3582], ["H", 0.3333, 1.0, 0.3367], ["H", 0.1667, 0.1667, 0.3367], ["H", 0.3333, 0.5, 0.3367], ["H", 0.5, 0.8333, 0.3367], ["H", 0.6667, 0.6667, 0.3367], ["H", 0.6667, 0.1667, 0.3367], ["H", 0.8333, 0.5, 0.3367], ["H", 0.0, 0.8333, 0.3367], ["H", 1.0, 0.3333, 0.3367], ["Ga", 0.0003, 0.4985, 0.0018], ["Ga", 0.1628, 0.8289, 0.9993], ["Ga", 0.0008, 0.01, 0.0012], ["Ga", 0.175, 0.3358, 0.9998], ["Ga", 0.3332, 0.6675, 0.0003], ["Ga", 0.3323, 0.1614, 0.9995], ["Ga", 0.497, 0.495, 0.0], ["Ga", 0.6647, 0.8301, 0.0016], ["Ga", 0.5035, 0.001, 0.9996], ["Ga", 0.6753, 0.3359, 0.0006], ["Ga", 0.8368, 0.6671, 0.0004], ["Ga", 0.8464, 0.1621, 0.0023], ["N", 0.1652, 0.6654, 0.0139], ["N", 0.333, 0.9951, 0.0128], ["N", 0.1716, 0.1691, 0.0142], ["N", 0.3376, 0.5037, 0.0145], ["N", 0.5012, 0.8348, 0.0136], ["N", 0.5025, 0.3289, 0.0121], ["N", 0.6658, 0.6619, 0.0125], ["N", 0.8286, 0.9921, 0.0158], ["N", 0.6769, 0.1684, 0.0126], ["N", 0.8356, 0.5029, 0.0149], ["N", 0.9996, 0.84, 0.0132], ["N", 0.0066, 0.3322, 0.0138], ["Ga", 0.1668, 0.6669, 0.0547], ["Ga", 0.333, 0.999, 0.0541], ["Ga", 0.1676, 0.1673, 0.0548], ["Ga", 0.3338, 0.5008, 0.0548], ["Ga", 0.4999, 0.8336, 0.0546], ["Ga", 0.5, 0.3326, 0.0541], ["Ga", 0.6666, 0.6657, 0.0543], ["Ga", 0.8327, 0.9988, 0.056], ["Ga", 0.6679, 0.1667, 0.0544], ["Ga", 0.8337, 0.5006, 0.0553], ["Ga", 0.0002, 0.8345, 0.0544], ["Ga", 0.0015, 0.3334, 0.0549], ["N", 0.0, 0.5, 0.0681], ["N", 0.1667, 0.8333, 0.0681], ["N", 0.0, 0.0, 0.0681], ["N", 0.1667, 0.3333, 0.0681], ["N", 0.3333, 0.6667, 0.0681], ["N", 0.3333, 0.1667, 0.0681], ["N", 0.5, 0.5, 0.0681], ["N", 0.6667, 0.8333, 0.0681], ["N", 0.5, 0.0, 0.0681], ["N", 0.6667, 0.3333, 0.0681], ["N", 0.8333, 0.6667, 0.0681], ["N", 0.8333, 0.1667, 0.0681], ["Ga", 0.0, 0.5, 0.1092], ["Ga", 0.1667, 0.8333, 0.1092], ["Ga", 0.0, 0.0, 0.1092], ["Ga", 0.1667, 0.3333, 0.1092], ["Ga", 0.3333, 0.6667, 0.1092], ["Ga", 0.3333, 0.1667, 0.1092], ["Ga", 0.5, 0.5, 0.1092], ["Ga", 0.6667, 0.8333, 0.1092], ["Ga", 0.5, 0.0, 0.1092], ["Ga", 0.6667, 0.3333, 0.1092], ["Ga", 0.8333, 0.6667, 0.1092], ["Ga", 0.8333, 0.1667, 0.1092], ["N", 0.1667, 0.6667, 0.1227], ["N", 0.3333, 1.0, 0.1227], ["N", 0.1667, 0.1667, 0.1227], ["N", 0.3333, 0.5, 0.1227], ["N", 0.5, 0.8333, 0.1227], ["N", 0.5, 0.3333, 0.1227], ["N", 0.6667, 0.6667, 0.1227], ["N", 0.8333, 1.0, 0.1227], ["N", 0.6667, 0.1667, 0.1227], ["N", 0.8333, 0.5, 0.1227], ["N", 0.0, 0.8333, 0.1227], ["N", 1.0, 0.3333, 0.1227], ["Ga", 0.1667, 0.6667, 0.1639], ["Ga", 0.3333, 1.0, 0.1639], ["Ga", 0.1667, 0.1667, 0.1639], ["Ga", 0.3333, 0.5, 0.1639], ["Ga", 0.5, 0.8333, 0.1639], ["Ga", 0.5, 0.3333, 0.1639], ["Ga", 0.6667, 0.6667, 0.1639], ["Ga", 0.8333, 1.0, 0.1639], ["Ga", 0.6667, 0.1667, 0.1639], ["Ga", 0.8333, 0.5, 0.1639], ["Ga", 0.0, 0.8333, 0.1639], ["Ga", 1.0, 0.3333, 0.1639], ["N", 0.0, 0.5, 0.1773], ["N", 0.1667, 0.8333, 0.1773], ["N", 0.0, 0.0, 0.1773], ["N", 0.1667, 0.3333, 0.1773], ["N", 0.3333, 0.6667, 0.1773], ["N", 0.3333, 0.1667, 0.1773], ["N", 0.5, 0.5, 0.1773], ["N", 0.6667, 0.8333, 0.1773], ["N", 0.5, 0.0, 0.1773], ["N", 0.6667, 0.3333, 0.1773], ["N", 0.8333, 0.6667, 0.1773], ["N", 0.8333, 0.1667, 0.1773], ["Ga", 0.0, 0.5, 0.2185], ["Ga", 0.1667, 0.8333, 0.2185], ["Ga", 0.0, 0.0, 0.2185], ["Ga", 0.1667, 0.3333, 0.2185], ["Ga", 0.3333, 0.6667, 0.2185], ["Ga", 0.3333, 0.1667, 0.2185], ["Ga", 0.5, 0.5, 0.2185], ["Ga", 0.6667, 0.8333, 0.2185], ["Ga", 0.5, 0.0, 0.2185], ["Ga", 0.6667, 0.3333, 0.2185], ["Ga", 0.8333, 0.6667, 0.2185], ["Ga", 0.8333, 0.1667, 0.2185], ["N", 0.1667, 0.6667, 0.232], ["N", 0.3333, 1.0, 0.232], ["N", 0.1667, 0.1667, 0.232], ["N", 0.3333, 0.5, 0.232], ["N", 0.5, 0.8333, 0.232], ["N", 0.5, 0.3333, 0.232], ["N", 0.6667, 0.6667, 0.232], ["N", 0.8333, 1.0, 0.232], ["N", 0.6667, 0.1667, 0.232], ["N", 0.8333, 0.5, 0.232], ["N", 0.0, 0.8333, 0.232], ["N", 1.0, 0.3333, 0.232], ["H", 0.3333, 1.0, 0.2534], ["H", 0.1667, 0.1667, 0.2534], ["H", 0.3333, 0.5, 0.2534], ["H", 0.5, 0.8333, 0.2534], ["H", 0.6667, 0.6667, 0.2534], ["H", 0.6667, 0.1667, 0.2534], ["H", 0.8333, 0.5, 0.2534], ["H", 0.0, 0.8333, 0.2534], ["H", 1.0, 0.3333, 0.2534], ["B", 0.2244, 0.9794, 0.6413], ["O", 0.8775, 0.4039, 0.6191], ["O", 0.8533, 0.6735, 0.9611], ["O", 0.3474, 0.3798, 0.7714], ["O", 0.533, 0.1715, 0.6705], ["O", 0.0621, 0.1071, 0.9251], ["O", 0.6272, 0.6826, 0.7956], ["O", 0.9314, 0.2213, 0.934], ["B", 0.382, 0.2905, 0.7848], ["O", 0.588, 0.4147, 0.7121], ["B", 0.9842, 0.778, 0.952], ["La", 0.4249, 0.6546, 0.8217], ["O", 0.8549, 0.1439, 0.6276], ["B", 0.6704, 0.7759, 0.9407], ["O", 0.9277, 0.9702, 0.6274], ["B", 0.5947, 0.5017, 0.6908], ["La", 0.2567, 0.7154, 0.7553], ["O", 0.4588, 0.3804, 0.8924], ["O", 0.4508, 0.9972, 0.7063], ["O", 0.4582, 0.1507, 0.929], ["O", 0.2817, 0.1703, 0.7972], ["O", 0.5272, 0.0335, 0.9624], ["B", 0.3526, 0.0166, 0.7229], ["B", 0.5201, 0.0595, 0.6831], ["O", 0.6688, 0.7679, 0.7478], ["B", 0.5863, 0.8768, 0.8599], ["O", 0.7434, 0.4074, 0.8019], ["La", 0.8383, 0.8284, 0.8209], ["O", 0.6797, 0.2852, 0.7333], ["O", 0.7128, 0.3667, 0.9617], ["B", 0.6152, 0.0702, 0.8883], ["O", 0.4459, 0.8303, 0.8556], ["B", 0.2317, 0.4884, 0.6972], ["O", 0.0313, 0.3798, 0.8953], ["O", 0.148, 0.4634, 0.8246], ["O", 0.4728, 0.483, 0.9606], ["La", 0.645, 0.4826, 0.924], ["O", 0.51, 0.9795, 0.6271], ["O", 0.4735, 0.7419, 0.7738], ["O", 0.526, 0.7906, 0.7003], ["B", 0.8429, 0.3976, 0.9512], ["O", 0.3486, 0.5534, 0.9297], ["O", 0.9645, 0.1068, 0.9709], ["O", 0.985, 0.1377, 0.7212], ["O", 0.2622, 0.1121, 0.6279], ["O", 0.9797, 0.5128, 0.8062], ["O", 0.7136, 0.1779, 0.8328], ["O", 0.1872, 0.8635, 0.6271], ["O", 0.7606, 0.9947, 0.7031], ["O", 0.2296, 0.9837, 0.6699], ["B", 0.0006, 0.269, 0.7175], ["B", 0.7957, 0.7811, 0.7416], ["O", 0.5369, 0.5307, 0.6286], ["O", 0.1887, 0.5517, 0.6225], ["O", 0.2522, 0.5323, 0.67], ["B", 0.4241, 0.4144, 0.8697], ["O", 0.7888, 0.9874, 0.7889], ["O", 0.7715, 0.3101, 0.6623], ["B", 0.7015, 0.4105, 0.7218], ["O", 0.3102, 0.9442, 0.7462], ["B", 0.2287, 0.3844, 0.7766], ["B", 0.0858, 0.9975, 0.925], ["B", 0.9404, 0.3234, 0.9168], ["O", 0.0148, 0.8138, 0.8701], ["O", 0.6671, 0.9932, 0.8763], ["B", 0.5983, 0.9602, 0.6418], ["B", 0.85, 0.2626, 0.8397], ["B", 0.0725, 0.3255, 0.8178], ["O", 0.3388, 0.5777, 0.7155], ["O", 0.6805, 0.8475, 0.9623], ["O", 0.2202, 0.3725, 0.9626], ["O", 0.8315, 0.5231, 0.7217], ["B", 0.7757, 0.2476, 0.7386], ["B", 0.0071, 0.4531, 0.8741], ["B", 0.662, 0.5589, 0.6398], ["B", 0.1527, 0.5025, 0.6494], ["O", 0.1075, 0.8019, 0.9624], ["O", 0.2832, 0.1266, 0.9624], ["B", 0.8765, 0.006, 0.7168], ["O", 0.8439, 0.3683, 0.9227], ["O", 0.5965, 0.9887, 0.6719], ["B", 0.7657, 0.0671, 0.7749], ["B", 0.1517, 0.1449, 0.8045], ["O", 0.5647, 0.1412, 0.8722], ["B", 0.6312, 0.9145, 0.6936], ["O", 0.8976, 0.2973, 0.7248], ["O", 0.5189, 0.3307, 0.7859], ["O", 0.6136, 0.0711, 0.9167], ["O", 0.0176, 0.4293, 0.6591], ["O", 0.3905, 0.4484, 0.8472], ["La", 0.2459, 0.8123, 0.8798], ["B", 0.6394, 0.2625, 0.6519], ["B", 0.9125, 0.6989, 0.8779], ["O", 0.2184, 0.0216, 0.9177], ["B", 0.3219, 0.1023, 0.9374], ["O", 0.5961, 0.2832, 0.6271], ["O", 0.8087, 0.5903, 0.8877], ["O", 0.9796, 0.8673, 0.9319], ["B", 0.9095, 0.6309, 0.7402], ["O", 0.2605, 0.2129, 0.6721], ["O", 0.1872, 0.4685, 0.7686], ["O", 0.6611, 0.5078, 0.6669], ["O", 0.8863, 0.8944, 0.7252], ["O", 0.1237, 0.372, 0.708], ["O", 0.8649, 0.639, 0.821], ["B", 0.4715, 0.6494, 0.7039], ["B", 0.5333, 0.0857, 0.937], ["B", 0.3435, 0.4669, 0.951], ["O", 0.8392, 0.6959, 0.752], ["O", 0.3109, 0.1079, 0.712], ["O", 0.9645, 0.4562, 0.9648], ["O", 0.2264, 0.6915, 0.8078], ["O", 0.332, 0.7031, 0.9635], ["O", 0.5491, 0.255, 0.8311], ["B", 0.8908, 0.3816, 0.6464], ["O", 0.9436, 0.2329, 0.8264], ["B", 0.9915, 0.1467, 0.943], ["O", 0.7364, 0.1457, 0.76], ["B", 0.2426, 0.2153, 0.6435], ["B", 0.5898, 0.7282, 0.7724], ["B", 0.6049, 0.3323, 0.8064], ["B", 0.8351, 0.0138, 0.6307], ["B", 0.6091, 0.1927, 0.8455], ["O", 0.1398, 0.275, 0.7993], ["O", 0.6439, 0.8071, 0.8474], ["O", 0.7895, 0.6274, 0.6274], ["B", 0.27, 0.1051, 0.685], ["B", 0.8635, 0.5278, 0.8104], ["O", 0.6854, 0.9068, 0.6342], ["O", 0.0845, 0.589, 0.8699], ["O", 0.0494, 0.0346, 0.8153], ["O", 0.0373, 0.6635, 0.7471], ["B", 0.1155, 0.5654, 0.8129], ["O", 0.2117, 0.3005, 0.6296], ["O", 0.8866, 0.3677, 0.8583], ["O", 0.3089, 0.7382, 0.9154], ["O", 0.5411, 0.5886, 0.6945], ["B", 0.327, 0.665, 0.9361], ["O", 0.6602, 0.7048, 0.9195]]}, "structure_after_r2scan": {"lattice_angstrom": [[9.567, 5.524, 0.0], [-9.567, 5.524, 0.0], [0.0, 0.0, 47.546]], "sites_fractional": [["Ga", 0.0019, 0.4955, 0.5907], ["Ga", 0.1665, 0.8348, 0.5887], ["Ga", 0.9933, 0.9948, 0.5895], ["Ga", 0.1728, 0.3274, 0.5931], ["Ga", 0.3142, 0.6491, 0.5905], ["Ga", 0.3318, 0.1631, 0.5887], ["Ga", 0.5049, 0.5016, 0.5914], ["Ga", 0.6626, 0.8314, 0.5872], ["Ga", 0.5014, 0.9976, 0.5887], ["Ga", 0.6749, 0.3357, 0.5928], ["Ga", 0.8297, 0.6626, 0.5901], ["Ga", 0.8385, 0.1719, 0.5895], ["N", 0.1616, 0.6674, 0.5758], ["N", 0.3372, 0.0005, 0.5761], ["N", 0.1628, 0.1596, 0.5765], ["N", 0.3347, 0.4948, 0.5777], ["N", 0.4891, 0.8212, 0.5776], ["N", 0.5001, 0.3319, 0.5778], ["N", 0.6663, 0.6689, 0.5758], ["N", 0.8282, 0.9983, 0.5752], ["N", 0.669, 0.1663, 0.577], ["N", 0.8326, 0.5002, 0.5756], ["N", 0.9971, 0.8311, 0.577], ["N", 0.0094, 0.3312, 0.5769], ["Ga", 0.1653, 0.6663, 0.5353], ["Ga", 0.3339, 0.0005, 0.5351], ["Ga", 0.1657, 0.1664, 0.5357], ["Ga", 0.3336, 0.4985, 0.5363], ["Ga", 0.4978, 0.8309, 0.5356], ["Ga", 0.5009, 0.3337, 0.5365], ["Ga", 0.6668, 0.6664, 0.5352], ["Ga", 0.8331, 0.0004, 0.5349], ["Ga", 0.6677, 0.1681, 0.5359], ["Ga", 0.8328, 0.4997, 0.5357], ["Ga", 0.9988, 0.8325, 0.5358], ["Ga", 0.0021, 0.3333, 0.536], ["N", 0.0, 0.5, 0.522], ["N", 0.1667, 0.8333, 0.522], ["N", 0.0, 0.0, 0.522], ["N", 0.1667, 0.3333, 0.522], ["N", 0.3333, 0.6667, 0.522], ["N", 0.3333, 0.1667, 0.522], ["N", 0.5, 0.5, 0.522], ["N", 0.6667, 0.8333, 0.522], ["N", 0.5, 0.0, 0.522], ["N", 0.6667, 0.3333, 0.522], ["N", 0.8333, 0.6667, 0.522], ["N", 0.8333, 0.1667, 0.522], ["Ga", 0.0, 0.5, 0.4809], ["Ga", 0.1667, 0.8333, 0.4809], ["Ga", 0.0, 0.0, 0.4809], ["Ga", 0.1667, 0.3333, 0.4809], ["Ga", 0.3333, 0.6667, 0.4809], ["Ga", 0.3333, 0.1667, 0.4809], ["Ga", 0.5, 0.5, 0.4809], ["Ga", 0.6667, 0.8333, 0.4809], ["Ga", 0.5, 0.0, 0.4809], ["Ga", 0.6667, 0.3333, 0.4809], ["Ga", 0.8333, 0.6667, 0.4809], ["Ga", 0.8333, 0.1667, 0.4809], ["N", 0.1667, 0.6667, 0.4674], ["N", 0.3333, 1.0, 0.4674], ["N", 0.1667, 0.1667, 0.4674], ["N", 0.3333, 0.5, 0.4674], ["N", 0.5, 0.8333, 0.4674], ["N", 0.5, 0.3333, 0.4674], ["N", 0.6667, 0.6667, 0.4674], ["N", 0.8333, 1.0, 0.4674], ["N", 0.6667, 0.1667, 0.4674], ["N", 0.8333, 0.5, 0.4674], ["N", 0.0, 0.8333, 0.4674], ["N", 1.0, 0.3333, 0.4674], ["Ga", 0.1667, 0.6667, 0.4262], ["Ga", 0.3333, 1.0, 0.4262], ["Ga", 0.1667, 0.1667, 0.4262], ["Ga", 0.3333, 0.5, 0.4262], ["Ga", 0.5, 0.8333, 0.4262], ["Ga", 0.5, 0.3333, 0.4262], ["Ga", 0.6667, 0.6667, 0.4262], ["Ga", 0.8333, 1.0, 0.4262], ["Ga", 0.6667, 0.1667, 0.4262], ["Ga", 0.8333, 0.5, 0.4262], ["Ga", 0.0, 0.8333, 0.4262], ["Ga", 1.0, 0.3333, 0.4262], ["N", 0.0, 0.5, 0.4128], ["N", 0.1667, 0.8333, 0.4128], ["N", 0.0, 0.0, 0.4128], ["N", 0.1667, 0.3333, 0.4128], ["N", 0.3333, 0.6667, 0.4128], ["N", 0.3333, 0.1667, 0.4128], ["N", 0.5, 0.5, 0.4128], ["N", 0.6667, 0.8333, 0.4128], ["N", 0.5, 0.0, 0.4128], ["N", 0.6667, 0.3333, 0.4128], ["N", 0.8333, 0.6667, 0.4128], ["N", 0.8333, 0.1667, 0.4128], ["Ga", 0.0, 0.5, 0.3716], ["Ga", 0.1667, 0.8333, 0.3716], ["Ga", 0.0, 0.0, 0.3716], ["Ga", 0.1667, 0.3333, 0.3716], ["Ga", 0.3333, 0.6667, 0.3716], ["Ga", 0.3333, 0.1667, 0.3716], ["Ga", 0.5, 0.5, 0.3716], ["Ga", 0.6667, 0.8333, 0.3716], ["Ga", 0.5, 0.0, 0.3716], ["Ga", 0.6667, 0.3333, 0.3716], ["Ga", 0.8333, 0.6667, 0.3716], ["Ga", 0.8333, 0.1667, 0.3716], ["N", 0.1667, 0.6667, 0.3582], ["N", 0.3333, 1.0, 0.3582], ["N", 0.1667, 0.1667, 0.3582], ["N", 0.3333, 0.5, 0.3582], ["N", 0.5, 0.8333, 0.3582], ["N", 0.5, 0.3333, 0.3582], ["N", 0.6667, 0.6667, 0.3582], ["N", 0.8333, 1.0, 0.3582], ["N", 0.6667, 0.1667, 0.3582], ["N", 0.8333, 0.5, 0.3582], ["N", 0.0, 0.8333, 0.3582], ["N", 1.0, 0.3333, 0.3582], ["H", 0.3333, 1.0, 0.3367], ["H", 0.1667, 0.1667, 0.3367], ["H", 0.3333, 0.5, 0.3367], ["H", 0.5, 0.8333, 0.3367], ["H", 0.6667, 0.6667, 0.3367], ["H", 0.6667, 0.1667, 0.3367], ["H", 0.8333, 0.5, 0.3367], ["H", 0.0, 0.8333, 0.3367], ["H", 1.0, 0.3333, 0.3367], ["Ga", 0.9942, 0.4942, 0.0018], ["Ga", 0.1625, 0.8297, 0.9994], ["Ga", 0.9946, 0.0085, 0.0015], ["Ga", 0.1728, 0.3378, 0.9995], ["Ga", 0.3313, 0.6682, 0.9992], ["Ga", 0.3332, 0.1613, 0.9984], ["Ga", 0.4952, 0.4959, 0.0002], ["Ga", 0.6632, 0.8327, 0.002], ["Ga", 0.5038, 0.0028, 0.9987], ["Ga", 0.6679, 0.3366, 0.0016], ["Ga", 0.8341, 0.6671, 0.001], ["Ga", 0.8448, 0.168, 0.9996], ["N", 0.1618, 0.6637, 0.0131], ["N", 0.3329, 0.9954, 0.0125], ["N", 0.1687, 0.167, 0.0124], ["N", 0.3362, 0.5054, 0.0143], ["N", 0.4983, 0.835, 0.0134], ["N", 0.4968, 0.3294, 0.0131], ["N", 0.6644, 0.6641, 0.0126], ["N", 0.8278, 0.9967, 0.0153], ["N", 0.675, 0.1706, 0.0123], ["N", 0.8326, 0.5034, 0.0153], ["N", 0.9982, 0.8401, 0.0133], ["N", 0.0064, 0.3336, 0.0144], ["Ga", 0.1663, 0.6664, 0.0543], ["Ga", 0.3334, 0.9993, 0.0539], ["Ga", 0.1677, 0.1674, 0.0542], ["Ga", 0.3335, 0.5012, 0.0546], ["Ga", 0.499, 0.8335, 0.0544], ["Ga", 0.4991, 0.3327, 0.0544], ["Ga", 0.6662, 0.6658, 0.0544], ["Ga", 0.8326, 0.9998, 0.0556], ["Ga", 0.6683, 0.1669, 0.054], ["Ga", 0.8335, 0.5006, 0.0555], ["Ga", 0.0, 0.8345, 0.0545], ["Ga", 0.0011, 0.3331, 0.0548], ["N", 0.0, 0.5, 0.0681], ["N", 0.1667, 0.8333, 0.0681], ["N", 0.0, 0.0, 0.0681], ["N", 0.1667, 0.3333, 0.0681], ["N", 0.3333, 0.6667, 0.0681], ["N", 0.3333, 0.1667, 0.0681], ["N", 0.5, 0.5, 0.0681], ["N", 0.6667, 0.8333, 0.0681], ["N", 0.5, 0.0, 0.0681], ["N", 0.6667, 0.3333, 0.0681], ["N", 0.8333, 0.6667, 0.0681], ["N", 0.8333, 0.1667, 0.0681], ["Ga", 0.0, 0.5, 0.1092], ["Ga", 0.1667, 0.8333, 0.1092], ["Ga", 0.0, 0.0, 0.1092], ["Ga", 0.1667, 0.3333, 0.1092], ["Ga", 0.3333, 0.6667, 0.1092], ["Ga", 0.3333, 0.1667, 0.1092], ["Ga", 0.5, 0.5, 0.1092], ["Ga", 0.6667, 0.8333, 0.1092], ["Ga", 0.5, 0.0, 0.1092], ["Ga", 0.6667, 0.3333, 0.1092], ["Ga", 0.8333, 0.6667, 0.1092], ["Ga", 0.8333, 0.1667, 0.1092], ["N", 0.1667, 0.6667, 0.1227], ["N", 0.3333, 1.0, 0.1227], ["N", 0.1667, 0.1667, 0.1227], ["N", 0.3333, 0.5, 0.1227], ["N", 0.5, 0.8333, 0.1227], ["N", 0.5, 0.3333, 0.1227], ["N", 0.6667, 0.6667, 0.1227], ["N", 0.8333, 1.0, 0.1227], ["N", 0.6667, 0.1667, 0.1227], ["N", 0.8333, 0.5, 0.1227], ["N", 0.0, 0.8333, 0.1227], ["N", 1.0, 0.3333, 0.1227], ["Ga", 0.1667, 0.6667, 0.1639], ["Ga", 0.3333, 1.0, 0.1639], ["Ga", 0.1667, 0.1667, 0.1639], ["Ga", 0.3333, 0.5, 0.1639], ["Ga", 0.5, 0.8333, 0.1639], ["Ga", 0.5, 0.3333, 0.1639], ["Ga", 0.6667, 0.6667, 0.1639], ["Ga", 0.8333, 1.0, 0.1639], ["Ga", 0.6667, 0.1667, 0.1639], ["Ga", 0.8333, 0.5, 0.1639], ["Ga", 0.0, 0.8333, 0.1639], ["Ga", 1.0, 0.3333, 0.1639], ["N", 0.0, 0.5, 0.1773], ["N", 0.1667, 0.8333, 0.1773], ["N", 0.0, 0.0, 0.1773], ["N", 0.1667, 0.3333, 0.1773], ["N", 0.3333, 0.6667, 0.1773], ["N", 0.3333, 0.1667, 0.1773], ["N", 0.5, 0.5, 0.1773], ["N", 0.6667, 0.8333, 0.1773], ["N", 0.5, 0.0, 0.1773], ["N", 0.6667, 0.3333, 0.1773], ["N", 0.8333, 0.6667, 0.1773], ["N", 0.8333, 0.1667, 0.1773], ["Ga", 0.0, 0.5, 0.2185], ["Ga", 0.1667, 0.8333, 0.2185], ["Ga", 0.0, 0.0, 0.2185], ["Ga", 0.1667, 0.3333, 0.2185], ["Ga", 0.3333, 0.6667, 0.2185], ["Ga", 0.3333, 0.1667, 0.2185], ["Ga", 0.5, 0.5, 0.2185], ["Ga", 0.6667, 0.8333, 0.2185], ["Ga", 0.5, 0.0, 0.2185], ["Ga", 0.6667, 0.3333, 0.2185], ["Ga", 0.8333, 0.6667, 0.2185], ["Ga", 0.8333, 0.1667, 0.2185], ["N", 0.1667, 0.6667, 0.232], ["N", 0.3333, 1.0, 0.232], ["N", 0.1667, 0.1667, 0.232], ["N", 0.3333, 0.5, 0.232], ["N", 0.5, 0.8333, 0.232], ["N", 0.5, 0.3333, 0.232], ["N", 0.6667, 0.6667, 0.232], ["N", 0.8333, 1.0, 0.232], ["N", 0.6667, 0.1667, 0.232], ["N", 0.8333, 0.5, 0.232], ["N", 0.0, 0.8333, 0.232], ["N", 1.0, 0.3333, 0.232], ["H", 0.3333, 1.0, 0.2534], ["H", 0.1667, 0.1667, 0.2534], ["H", 0.3333, 0.5, 0.2534], ["H", 0.5, 0.8333, 0.2534], ["H", 0.6667, 0.6667, 0.2534], ["H", 0.6667, 0.1667, 0.2534], ["H", 0.8333, 0.5, 0.2534], ["H", 0.0, 0.8333, 0.2534], ["H", 1.0, 0.3333, 0.2534], ["B", 0.2255, 0.9728, 0.6413], ["O", 0.8806, 0.4032, 0.6199], ["O", 0.8575, 0.6796, 0.9615], ["O", 0.4261, 0.4429, 0.7786], ["O", 0.5396, 0.1594, 0.6706], ["O", 0.0446, 0.1285, 0.9254], ["O", 0.6776, 0.7311, 0.7948], ["O", 0.9129, 0.2397, 0.9273], ["B", 0.4601, 0.3492, 0.7904], ["O", 0.6221, 0.4113, 0.7107], ["B", 0.9869, 0.7969, 0.9555], ["La", 0.4882, 0.6741, 0.8247], ["O", 0.8497, 0.1379, 0.6278], ["B", 0.6735, 0.8019, 0.9398], ["O", 0.932, 0.9716, 0.627], ["B", 0.6059, 0.5019, 0.6932], ["La", 0.262, 0.7283, 0.7684], ["O", 0.5133, 0.3804, 0.8892], ["O", 0.461, 0.9883, 0.7072], ["O", 0.404, 0.0401, 0.923], ["O", 0.3578, 0.2185, 0.7982], ["O", 0.5434, 0.0356, 0.9617], ["B", 0.3621, 0.0079, 0.7233], ["B", 0.5275, 0.0485, 0.6836], ["O", 0.6993, 0.8164, 0.7479], ["B", 0.6692, 0.8932, 0.8633], ["O", 0.8146, 0.4255, 0.809], ["La", 0.904, 0.8596, 0.8148], ["O", 0.7424, 0.3422, 0.7412], ["O", 0.6879, 0.3764, 0.9631], ["B", 0.6523, 0.0576, 0.8885], ["O", 0.5254, 0.838, 0.862], ["B", 0.2662, 0.5402, 0.6951], ["O", 0.0364, 0.4574, 0.9025], ["O", 0.2103, 0.4794, 0.8278], ["O", 0.4768, 0.4903, 0.9609], ["La", 0.6654, 0.5203, 0.9246], ["O", 0.5083, 0.9705, 0.627], ["O", 0.503, 0.7715, 0.7775], ["O", 0.6175, 0.7903, 0.6945], ["B", 0.8113, 0.3932, 0.9527], ["O", 0.3501, 0.546, 0.9284], ["O", 0.9412, 0.1363, 0.969], ["O", 0.0172, 0.1825, 0.7168], ["O", 0.2618, 0.1056, 0.628], ["O", 0.057, 0.5572, 0.8108], ["O", 0.7586, 0.1751, 0.8326], ["O", 0.185, 0.8569, 0.6268], ["O", 0.7899, 0.035, 0.6996], ["O", 0.2345, 0.976, 0.6698], ["B", 0.0456, 0.3188, 0.7155], ["B", 0.8314, 0.839, 0.7429], ["O", 0.5389, 0.5315, 0.629], ["O", 0.1809, 0.5416, 0.6206], ["O", 0.265, 0.5665, 0.6671], ["B", 0.4852, 0.4116, 0.8655], ["O", 0.8738, 0.0306, 0.7837], ["O", 0.7765, 0.3088, 0.6632], ["B", 0.7381, 0.448, 0.7261], ["O", 0.3215, 0.9395, 0.7472], ["B", 0.2934, 0.4239, 0.7787], ["B", 0.0747, 0.0264, 0.9307], ["B", 0.9263, 0.3598, 0.9176], ["O", 0.0826, 0.8311, 0.8728], ["O", 0.7426, 0.0162, 0.8787], ["B", 0.5963, 0.948, 0.641], ["B", 0.8953, 0.2693, 0.8375], ["B", 0.1291, 0.353, 0.8166], ["O", 0.3783, 0.6469, 0.7098], ["O", 0.6775, 0.8585, 0.9631], ["O", 0.2224, 0.372, 0.9625], ["O", 0.84, 0.5835, 0.7278], ["B", 0.8417, 0.3073, 0.7423], ["B", 0.0336, 0.468, 0.874], ["B", 0.6666, 0.5695, 0.6405], ["B", 0.1554, 0.5099, 0.6485], ["O", 0.1113, 0.81, 0.9621], ["O", 0.3402, 0.1472, 0.9604], ["B", 0.907, 0.051, 0.7137], ["O", 0.8137, 0.382, 0.9236], ["O", 0.5976, 0.9725, 0.6712], ["B", 0.855, 0.1245, 0.7748], ["B", 0.2225, 0.1822, 0.8043], ["O", 0.6036, 0.1285, 0.8717], ["B", 0.6694, 0.9255, 0.6906], ["O", 0.9492, 0.3544, 0.7242], ["O", 0.5983, 0.393, 0.7932], ["O", 0.6058, 0.024, 0.9154], ["O", 0.0236, 0.4303, 0.6597], ["O", 0.4594, 0.4519, 0.8429], ["La", 0.3136, 0.8353, 0.8749], ["B", 0.6439, 0.2564, 0.6525], ["B", 0.9697, 0.7338, 0.8824], ["O", 0.1945, 0.0359, 0.9209], ["B", 0.3133, 0.0743, 0.9364], ["O", 0.6, 0.2821, 0.6283], ["O", 0.8589, 0.6395, 0.8935], ["O", 0.9771, 0.9104, 0.9454], ["B", 0.9299, 0.6761, 0.7479], ["O", 0.265, 0.2044, 0.6726], ["O", 0.2432, 0.4987, 0.7691], ["O", 0.6728, 0.5369, 0.6685], ["O", 0.9152, 0.941, 0.724], ["O", 0.174, 0.4208, 0.7081], ["O", 0.9206, 0.6666, 0.8214], ["B", 0.5058, 0.6628, 0.7023], ["B", 0.5162, 0.034, 0.9344], ["B", 0.3458, 0.4659, 0.9509], ["O", 0.8912, 0.774, 0.7573], ["O", 0.3193, 0.0979, 0.712], ["O", 0.9288, 0.4243, 0.9666], ["O", 0.2912, 0.7258, 0.8256], ["O", 0.3277, 0.6944, 0.9619], ["O", 0.6074, 0.2687, 0.8336], ["B", 0.8953, 0.3813, 0.6472], ["O", 0.9916, 0.2628, 0.8204], ["B", 0.9685, 0.1705, 0.941], ["O", 0.8251, 0.2122, 0.7639], ["B", 0.2454, 0.2096, 0.6441], ["B", 0.6244, 0.7711, 0.773], ["B", 0.6742, 0.3633, 0.8115], ["B", 0.8362, 0.0104, 0.6301], ["B", 0.6576, 0.192, 0.8461], ["O", 0.198, 0.3029, 0.7978], ["O", 0.728, 0.8319, 0.8487], ["O", 0.7923, 0.6338, 0.6273], ["B", 0.2762, 0.0966, 0.6852], ["B", 0.932, 0.5574, 0.8135], ["O", 0.685, 0.8985, 0.632], ["O", 0.1261, 0.588, 0.8608], ["O", 0.1237, 0.0682, 0.815], ["O", 0.0395, 0.6739, 0.7581], ["B", 0.1676, 0.5938, 0.8305], ["O", 0.2154, 0.2965, 0.6303], ["O", 0.9285, 0.3547, 0.8602], ["O", 0.3161, 0.7317, 0.9131], ["O", 0.5185, 0.5481, 0.7026], ["B", 0.3283, 0.6578, 0.9343], ["O", 0.6685, 0.737, 0.918]]}, "definitions": "The barrier for holes is the channel's valence edge less the insulator's, and that for electrons is the insulator's conduction edge less the channel's. By our own rule, the glass's valence edge passes over one filled level for every 20 anions, which in oxides usually puts it 0.2 to 0.7 eV under the highest, and with nitrogen can put it further. Its conduction edge passes over up to as many empty levels that are spread over fewer than ten atoms.", "run_times": ["r²SCAN and HSE06 on the channel's crystal (4 atoms): 11 s on 16 vCPUs (Intel Xeon).", "melt, quench and vibrations of the glass with PET-MAD, 6 runs (125 atoms): 1,026 to 1,188 s each on 4 vCPUs (Intel Xeon).", "r²SCAN relaxation of the glass in the DFT code, 6 runs (125 atoms): 302 to 1,343 s each on 16 vCPUs (AMD EPYC, Intel Xeon).", "levels of the glass in the DFT code, once with HSE06 and twice with dielectric-dependent PBE0, 6 runs (125 atoms): 295 to 780 s each on 16 vCPUs (Intel Xeon).", "melt and quench of the insulator on the channel with PET-MAD, 10 runs (307 atoms): 1,076 to 1,894 s each on 16 vCPUs (AMD EPYC, Intel Xeon).", "r²SCAN relaxation of the stack in the DFT code, 10 runs (397 atoms): 549 to 1,030 s each on 16 vCPUs (Intel Xeon)."]}